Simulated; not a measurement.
{"formula": "As2Se3", "space_group": "P2_1/c", "property": "a dopant's or impurity's charge states, levels and formation energy", "of": {"defect": "Sn on As's site", "site": ["As", "4e", 0.3747, 0.1973, 0.7645]}, "series": ["Guests on As's site in As2Se3 (P2_1/c)", "Sn on As's site in different crystals"], "results": {"r²SCAN+rVV10": {"method": {"name": "r²SCAN+rVV10 supercell at one k-point, searched from several starting structures in PBEsol, corrected for its size, and set against HSE06's band edges, with the energies of the states that are stable or nearly so from a larger supercell of 120 atoms at four k-points", "program": "VASP 6.6.1 for the supercells and the alignment of the band edges, and our DFT code for the host's permittivities, gap in HSE06 and competing phases, with our own scripts for the search, the relaxations and the size correction", "known_error": "As it's run here, 23 levels of single acceptors were 0.20 eV from measured ones on average, or 48% of their mean depth, and mostly too deep. It gave no value for 1 more, which may be the harder ones. The tests of the method as it's run here weren't blind: the calculation, and our rules for which values count, were refined after results on those cases had been seen, though nothing was fitted to them. With earlier builds and no larger supercell, a blind test missed our pass mark on 15 acceptors, whose depths were 0.20 eV from measured ones on average (75% of the mean depth), and mostly too large. Formation energies were checked only for 8 interstitial 3d metals in Si, and were 0.43 eV (16%) from measured ones on average, and mostly too low.", "formation_energies": "They are VASP's, all shifted by under 0.01 eV, which is our DFT code's difference from it on single points at a charge of −1, each with its own elements. That is because VASP's PAW files here are lighter."}, "values": {"host_band_gap_in_HSE06_eV": 2.0, "stable_charges": [1, 0, -1], "transition_levels": [{"charges": "+1/0", "above_valence_band_eV": 0.62, "below_conduction_band_eV": 1.37}, {"charges": "0/-1", "above_valence_band_eV": 0.82, "below_conduction_band_eV": 1.18}], "formation_energy_with_fermi_level_at_valence_band_top_eV": {"+1": 0.33, "0": 0.95, "-1": 1.77}, "formation_energy_with_fermi_level_in_mid_gap_eV": 0.77, "growth_for_these_energies": {"favours_the_defect": "most", "chemical_potentials_from_elements_at_0_K_eV": {"Sn": -0.87, "As": 0.0}, "in_equilibrium_with": ["elemental As", "solid SnSe₂ from the Materials Project"]}, "unpaired_electrons": {"+1": 0, "0": 1, "-1": 0}, "capture_of_a_carrier": {"check_of_the_relaxation_energy": {"method": "r²SCAN+rVV10 in VASP, on its own structures, corrected for each cell's size", "in_the_first_supercell_at_one_k_point_eV": 0.39, "in_120_atoms_with_four_k_points_eV": 0.36}, "charge_before": 0, "captures": "electron", "zero_phonon_line_eV": 1.18, "relaxation_energy_eV": 0.39, "mean_phonon_energy_meV": 17, "huang_rhys_factor": 23.2, "classical_barrier_to_nonradiative_capture_eV": 0.41, "emission_peak_if_radiative_eV": 0.79, "emission_width_at_300_K_eV": 0.34}}, "bader_charges": {"method": "Bader's partition of r²SCAN+rVV10's density in our DFT code, on VASP's structures and spins, in units of e. They are usually much smaller than formal charges.", "by_the_cell's_charge": {"+1": {"guest": 1.21, "atom_that_it_replaces": 0.55, "nearest_neighbours": [{"element": "Se", "count": 4, "mean_charge": -0.43, "in_the_perfect_crystal": -0.35}]}, "0": {"guest": 1.02, "atom_that_it_replaces": 0.55, "nearest_neighbours": [{"element": "Se", "count": 4, "mean_charge": -0.47, "in_the_perfect_crystal": -0.35}]}, "−1": {"guest": 0.88, "atom_that_it_replaces": 0.55, "nearest_neighbours": [{"element": "Se", "count": 3, "mean_charge": -0.57, "in_the_perfect_crystal": -0.36}]}}}, "second_code": {"method": "Our DFT code repeated the stable states in r²SCAN+rVV10 as single points on VASP's structures and spins, with its own PAW files and its own energies of the elements. It then searched each for a lower electronic state, with the spin free and the atoms held. The structures, the band edges, any change in a larger supercell and any hydrogen-like estimate are taken from the first calculation, so those aren't checked.", "levels_above_valence_band": {"(+1/0)": {"VASP_eV": 0.62, "dft_eV": 0.63, "difference_as_percent_of_the_gap": 0.6}, "(0/−1)": {"VASP_eV": 0.82, "dft_eV": 0.83, "difference_as_percent_of_the_gap": 0.5}}, "formation_energy_from_the_elements_in_mid_gap": {"VASP_eV": -0.1, "dft_eV": -0.1, "difference_as_percent": 2.0}, "search_by_charge": {"+1": "It found no state more than 0.05 eV lower.", "0": "It found no state more than 0.05 eV lower.", "−1": "It found no state more than 0.05 eV lower."}}, "g0w0": {"method": "Our DFT code ran G₀W₀ from r²SCAN, without spin–orbit coupling, on the host's own cell, with a k-mesh of 4×2×2, and on the defect's closed shells, with the supercell's 60 sites and one k-point. A closed shell's quasiparticle gives the level with the atoms held, and our own code corrects that for the cell's size, taking its charge as a point. VASP's energy of the relaxation that follows is added where an electron leaves, and subtracted where one arrives. A level that takes several electrons at once is the mean of its steps. These levels weren't converged in the cell's size or checked against measurements, and a d or f level can depend strongly on the functional from which G₀W₀ starts.", "host's_gap_eV": 2.13, "levels": {"(+1/0)": {"r²SCAN+rVV10's_level_as_percent_of_HSE06's_gap": 31, "G₀W₀'s_level_above_its_valence_band_eV": 0.68, "as_percent_of_its_gap": 32, "steps": [{"from_charge": 1, "to_charge": 0, "G₀W₀'s_level_with_the_atoms_held_eV": 1.28, "r²SCAN+rVV10's_relaxation_energy_eV": 0.63, "change_in_a_larger_supercell_eV": 0.02}]}, "(0/−1)": {"r²SCAN+rVV10's_level_as_percent_of_HSE06's_gap": 41, "G₀W₀'s_level_above_its_valence_band_eV": 0.82, "as_percent_of_its_gap": 39, "steps": [{"from_charge": -1, "to_charge": 0, "G₀W₀'s_level_with_the_atoms_held_eV": 0.55, "r²SCAN+rVV10's_relaxation_energy_eV": 0.28, "change_in_a_larger_supercell_eV": -0.01}]}}}}, "HSE06": {"method": {"name": "HSE06 supercell at one k-point, with the atoms relaxed from where r²SCAN+rVV10 left them after a search in PBEsol, and corrected for its size, with r²SCAN+rVV10's changes of energy in a larger supercell of 120 atoms at four k-points", "program": "Our DFT code, after the semilocal runs in VASP 6.6.1, with our own scripts for the search, the relaxations and the size correction", "known_error": "As it's run here, 22 levels of single acceptors were 0.12 eV from measured ones on average, or 29% of their mean depth. It gave no value for 2 more, which may be the harder ones. The tests of the method as it's run here weren't blind: the calculation, and our rules for which values count, were refined after results on those cases had been seen, though nothing was fitted to them."}, "values": {"host_band_gap_eV": 2.04, "stable_charges": [1, 0, -1], "transition_levels": [{"charges": "+1/0", "above_valence_band_eV": 0.74, "below_conduction_band_eV": 1.3}, {"charges": "0/-1", "above_valence_band_eV": 0.84, "below_conduction_band_eV": 1.19}], "capture_of_a_carrier": {"check_of_the_relaxation_energy": {"method": "r²SCAN+rVV10 in VASP, on its own structures, corrected for each cell's size", "in_the_first_supercell_at_one_k_point_eV": 0.39, "in_120_atoms_with_four_k_points_eV": 0.36}, "charge_before": 0, "captures": "electron", "zero_phonon_line_eV": 1.19, "relaxation_energy_eV": 0.41, "mean_phonon_energy_meV": 17, "huang_rhys_factor": 24.3, "classical_barrier_to_nonradiative_capture_eV": 0.37, "emission_peak_if_radiative_eV": 0.78, "emission_width_at_300_K_eV": 0.35}}}, "DD-RSH-CAM": {"method": {"name": "DD-RSH-CAM supercell at one k-point, with the atoms relaxed from where r²SCAN+rVV10 left them after a search in PBEsol, and corrected for its size, with r²SCAN+rVV10's changes of energy in a larger supercell of 120 atoms at four k-points", "program": "Our DFT code, after the semilocal runs in VASP 6.6.1, with our own scripts for the search, the relaxations and the size correction", "known_error": "As it's run here, 20 levels of single acceptors were 0.53 eV from measured ones on average, or 122% of their mean depth, and mostly too deep. We count that as a miss. It gave no value for 4 more, which may be the harder ones. The tests of the method as it's run here weren't blind: the calculation, and our rules for which values count, were refined after results on those cases had been seen, though nothing was fitted to them."}, "values": {"host_band_gap_eV": 2.16, "stable_charges": [1, 0, -1], "transition_levels": [{"charges": "+1/0", "above_valence_band_eV": 0.81, "below_conduction_band_eV": 1.35}, {"charges": "0/-1", "above_valence_band_eV": 0.92, "below_conduction_band_eV": 1.24}]}}}, "formation_energy_from_the_elements_in_mid_gap": {"about": "The guest comes from its element at 0 K, and any atom that it replaces returns to its own, so no compound limits their chemical potentials. The Fermi level is in the middle of HSE06's gap, and each method has its own lowest charge there. The elements have r²SCAN's structures and magnetic orders in each method, but for weak moments and moves worth under 0.05 eV, and any change that r²SCAN found in a larger supercell is added in each. Unless it's noted otherwise, the r²SCAN and rev-vdW-DF2 values are VASP's, shifted by our DFT code's difference from it on single points in r²SCAN. The HSE06 value comes from the same code and supercells as its levels, with no dispersion forces. The rev-vdW-DF2 value comes from single points in VASP on r²SCAN's structures and spins, at each charge within 0.5 eV of the lowest in r²SCAN. HSE06's and rev-vdW-DF2's formation energies haven't been checked against measurements.", "r²SCAN+rVV10": {"program": "VASP, shifted towards our DFT code", "charge": -1, "energy_eV": -0.1}, "HSE06": {"program": "our DFT code", "charge": -1, "energy_eV": 0.04, "by_charge_with_fermi_level_at_valence_band_top_eV": {"+1": -0.52, "0": 0.22, "−1": 1.06}}, "rev-vdW-DF2": {"program": "VASP, shifted towards our DFT code", "charge": -1, "energy_eV": -0.09}, "agreement": {"on_the_sign": "too near zero to tell", "spread_eV": 0.14}}, "explaining_quantities": {"about": "These are for the first supercell, and the charges that came out stable, except those whose energy is only an estimate. Each functional relaxes from the last one's structure, and stops once it's predicted to gain under 8 meV more (16 in r²SCAN, after its first step), so distances may be a few hundredths of an Å off its own minimum, or still the last one's. One k-point can split bonds that should be equal, by as much as 6% for a soft centre in a narrow gap, and so a splitting of that size doesn't show a real distortion. A guest's move off its site may be false too. Orbitals are Kohn–Sham ones at the supercell's one k-point, which misses the band edges, and count from that functional's own valence-band top with no correction for the cell's charge, so they aren't transition levels. The nearest atoms needn't all be bonded.", "host_band_edges_on_r²SCAN+rVV10's_structure_with_the_mean_potentials_aligned": {"r²SCAN+rVV10": {"valence_band_top_eV": 0.0, "conduction_band_bottom_eV": 1.48}, "HSE06": {"valence_band_top_eV": -0.25, "conduction_band_bottom_eV": 1.75}}, "host_static_permittivity_in_r²SCAN_principal_values": [7.4, 12.0, 14.9], "r²SCAN+rVV10": {"moments_and_shares": "within VASP's atomic spheres", "nearest_atoms_of_the_replaced_atom_Å": {"Se": [2.41, 2.42, 2.44]}, "by_charge": {"+1": {"nearest_atoms_Å": {"Se": [2.53, 2.56, 2.56, 2.73]}, "guest_off_its_site_Å": 0.38, "largest_move_of_a_host_atom_Å": 0.67, "the_cell's_moment_μB": 0, "highest_filled_orbital": {"eV": -0.19, "percent_on_the_guest": 0}, "lowest_empty_orbital": {"eV": 0.99, "percent_on_the_guest": 29}}, "0": {"nearest_atoms_Å": {"Se": [2.62, 2.62, 2.67, 3.04]}, "guest_off_its_site_Å": 0.11, "largest_move_of_a_host_atom_Å": 0.26, "the_cell's_moment_μB": 1, "moment_on_the_guest_μB": 0.21, "highest_filled_orbital": {"eV": 0.2, "percent_on_the_guest": 25}, "lowest_empty_orbital": {"eV": 0.72, "percent_on_the_guest": 31}}, "-1": {"nearest_atoms_Å": {"Se": [2.69, 2.72, 2.74, 3.3], "As": [3.3]}, "guest_off_its_site_Å": 0.34, "largest_move_of_a_host_atom_Å": 0.25, "the_cell's_moment_μB": 0, "highest_filled_orbital": {"eV": 0.28, "percent_on_the_guest": 25}, "lowest_empty_orbital": {"eV": 1.61, "percent_on_the_guest": 0}}}}, "HSE06": {"moments_and_shares": "Hirshfeld's and Voronoi's, in our DFT code", "nearest_atoms_of_the_replaced_atom_Å": {"Se": [2.4, 2.41, 2.43]}, "by_charge": {"+1": {"nearest_atoms_Å": {"Se": [2.53, 2.54, 2.54, 2.69]}, "guest_off_its_site_Å": 0.43, "largest_move_of_a_host_atom_Å": 0.69, "the_cell's_moment_μB": 0, "highest_filled_orbital": {"eV": -0.21, "percent_on_the_guest": 0}, "lowest_empty_orbital": {"eV": 1.57, "percent_on_the_guest": 24}}, "0": {"nearest_atoms_Å": {"Se": [2.6, 2.61, 2.65, 3.02]}, "guest_off_its_site_Å": 0.11, "largest_move_of_a_host_atom_Å": 0.28, "the_cell's_moment_μB": 1, "moment_on_the_guest_μB": 0.31, "highest_filled_orbital": {"eV": 0.26, "percent_on_the_guest": 24}, "lowest_empty_orbital": {"eV": 1.17, "percent_on_the_guest": 28}}, "-1": {"nearest_atoms_Å": {"Se": [2.68, 2.7, 2.73, 3.3], "As": [3.31]}, "guest_off_its_site_Å": 0.34, "largest_move_of_a_host_atom_Å": 0.25, "the_cell's_moment_μB": 0, "highest_filled_orbital": {"eV": 0.34, "percent_on_the_guest": 24}, "lowest_empty_orbital": {"eV": 2.19, "percent_on_the_guest": 0}}}}, "DD-RSH-CAM": {"moments_and_shares": "Hirshfeld's and Voronoi's, in our DFT code", "nearest_atoms_of_the_replaced_atom_Å": {"Se": [2.4, 2.41, 2.43]}, "by_charge": {"+1": {"nearest_atoms_Å": {"Se": [2.54, 2.54, 2.54, 2.7]}, "guest_off_its_site_Å": 0.42, "largest_move_of_a_host_atom_Å": 0.68, "the_cell's_moment_μB": 0, "highest_filled_orbital": {"eV": -0.21, "percent_on_the_guest": 0}, "lowest_empty_orbital": {"eV": 1.7, "percent_on_the_guest": 24}}, "0": {"nearest_atoms_Å": {"Se": [2.61, 2.62, 2.65, 3.02]}, "guest_off_its_site_Å": 0.12, "largest_move_of_a_host_atom_Å": 0.28, "the_cell's_moment_μB": 1, "moment_on_the_guest_μB": 0.31, "highest_filled_orbital": {"eV": 0.26, "percent_on_the_guest": 24}, "lowest_empty_orbital": {"eV": 1.3, "percent_on_the_guest": 28}}, "-1": {"nearest_atoms_Å": {"Se": [2.68, 2.71, 2.73, 3.3], "As": [3.31]}, "guest_off_its_site_Å": 0.35, "largest_move_of_a_host_atom_Å": 0.25, "the_cell's_moment_μB": 0, "highest_filled_orbital": {"eV": 0.34, "percent_on_the_guest": 24}, "lowest_empty_orbital": {"eV": 2.32, "percent_on_the_guest": 0}}}}}, "structure": {"host": {"relaxed_in": "r²SCAN+rVV10", "relaxed_by": "our DFT code", "cell": {"a": 4.322, "b": 9.996, "c": 12.807, "beta": 109.2}, "sites": [["As", "4e", 0.108, 0.1757, 0.4892], ["As", "4e", 0.3747, 0.1973, 0.7645], ["Se", "4e", 0.1281, 0.6193, 0.5974], ["Se", "4e", 0.3178, 0.0911, 0.3468], ["Se", "4e", 0.4401, 0.702, 0.3782]], "starting_structure": "a measured one from the Crystallography Open Database"}, "defect_in_r²SCAN+rVV10": {"supercell_vectors_Å": [[0.0, 9.996, 0.0], [0.104, 0.0, 12.094], [12.967, 0.0, 0.006]], "the_16_nearest_atoms_from_the_guest_by_charge_Å": {"+1": [["Se", -0.7, 2.2, 1.05], ["Se", 1.57, -1.14, 1.66], ["Se", 1.33, 0.53, -2.13], ["Se", -2.24, -1.05, 1.14], ["As", -2.13, 0.97, 2.59], ["Se", -2.9, 0.67, -2.0], ["As", 2.28, 0.95, 2.61], ["As", -0.17, -0.64, -3.67], ["Se", 1.77, -3.22, -1.51], ["Se", 3.73, 1.72, 0.81], ["As", -4.22, -0.36, -0.26], ["Se", -0.72, -0.19, 4.18], ["Se", -2.55, -3.15, -1.56], ["As", 4.34, -0.41, -0.15], ["Se", -0.19, -4.22, 1.24], ["Se", -0.41, 3.88, -2.12]], "0": [["Se", 1.74, -0.87, 1.76], ["Se", -0.49, 2.33, 1.11], ["Se", 1.59, 0.95, -1.92], ["Se", -2.49, -0.7, 1.6], ["Se", -2.76, 0.98, -1.76], ["As", 0.17, -0.26, -3.45], ["As", -1.97, 1.38, 2.75], ["Se", 1.88, -2.91, -1.35], ["As", 2.35, 1.23, 2.69], ["Se", -2.42, -2.85, -1.35], ["As", -4.17, -0.01, -0.04], ["Se", -0.11, -3.94, 1.39], ["Se", -0.59, 0.11, 4.32], ["As", 4.43, -0.07, -0.02], ["Se", 3.85, 2.06, 0.94], ["Se", -0.3, 4.2, -1.99]], "-1": [["Se", 1.91, -0.58, 1.81], ["Se", -0.44, 2.42, 1.15], ["Se", 1.65, 1.33, -1.74], ["Se", -2.73, -0.43, 1.8], ["As", 0.28, 0.13, -3.29], ["Se", 1.92, -2.61, -1.26], ["Se", -2.8, 1.33, -1.64], ["Se", -2.43, -2.59, -1.24], ["As", -1.96, 1.64, 2.8], ["As", 2.36, 1.5, 2.77], ["Se", -0.1, -3.68, 1.46], ["As", -4.23, 0.34, 0.08], ["As", 4.41, 0.31, 0.07], ["Se", -0.59, 0.36, 4.4], ["As", -0.91, -3.42, -2.95], ["Se", 3.86, 2.43, 1.06]]}}}, "notes": {"on all the methods": ["Charges from +1 to −1 were calculated, in a supercell of 60 atoms whose images lie 10.0 Å apart. There, at one mean-value k-point, away from Γ, VASP relaxed 37 defect structures with PBEsol, and then, with r²SCAN+rVV10, the best at each charge that the defect held. A relaxation stops, often at its first step in the second functional, once it is predicted to gain under 4 meV more in the first or 8 meV in the second (16 after its first step), and that gain is counted. One that runs out of steps may have up to 50 meV left. The size correction (after Kumagai and Oba) uses a static permittivity of 7.4 to 14.9 by axis. Of the structures in PBEsol, 12 began from random distortions on the reported site, at charges of +1, 0 and −1. Where PBEsol left other forms near the best there, the lowest few were relaxed in r²SCAN+rVV10 too. Last, three in PBEsol began from the best structure of a nearby charge. That stage found no clearly lower state that is counted. Each of two sites of As had its own search through the charges. The numbers here are for the site As2, on which the defect costs least in r²SCAN+rVV10, to within 0.05 eV, at a charge of 0.", "The levels on the other site are only for information, and are from r²SCAN+rVV10's energies in the first supercell, counted from HSE06's valence-band top. On As1 it costs 0.16 eV less in mid-gap, and has (+1/0) at 0.14 eV; (0/−1) at 0.61 eV.", "Only the nearest neighbours are listed, so longer bonds may be left out.", "An element's sites are numbered in the order in which the structure lists them.", "Every value leaves out spin–orbit coupling, which in r²SCAN+rVV10 hardly changes the host's gap.", "The host was relaxed with its symmetry kept. On a coarser k-mesh that both codes took, VASP's gap with the supercell's PAW files differs from our DFT code's in HSE06 by −0.006 eV (−0.3%), and in DD-RSH-CAM by +0.011 eV (+0.5%).", "DD-RSH-CAM's share of exact exchange comes from the electronic permittivity in r²SCAN, and wasn't made self-consistent. Fitted to the screening in the random-phase approximation on r²SCAN's bands, its inverse range is 1.20 Å⁻¹.", "The search can still miss a lower structure. In 91 settled defects of a random sample, twelve further random starting structures at each charge that they held lowered the least energy at some Fermi level by over 0.1 eV in 11, in r²SCAN's first supercell. The median of those falls was 0.4 eV (17% of the gap), and the largest 1.9 eV. Counting unstable charges too, 27 of 424 states fell by over 0.1 eV. This record's values include no such further random structures.", "To scale any error here, 0.1 eV is 5% of this crystal's gap in HSE06. The tests and other runs of ours that the methods' notes cite mostly used earlier builds of the programs."], "on r²SCAN+rVV10": ["Aligned by the mean electrostatic potential, HSE06's valence-band top lies 0.25 eV below r²SCAN+rVV10's, and its conduction-band bottom 0.26 eV above r²SCAN+rVV10's, whose gap is 1.48 eV with the supercell's settings. Unless it is said below, a deep level stays put while those edges move, so its depth changes by that edge's shift.", "With r²SCAN+rVV10, VASP also relaxed the states that are stable or nearly so in a larger supercell, of 120 atoms whose images lie 15.7 Å apart, and corrected them likewise. That changed their energies by −0.03 eV at +1, −0.01 eV at 0, +0.05 eV at 0 with the hole trapped and −0.02 eV at −1. In that cell they and the perfect crystal were last relaxed with four k-points in place of one, which by itself changed their energies by up to 0.02 eV, except that a state with a trapped or a widely spread carrier kept one, and takes that change from a state without it. The results include those changes, while the structures and the relaxation that follows a capture are the first cell's. Any other charge takes the change of the nearest one that was repeated without a trapped carrier. Counting from the valence-band top, the first cell alone gave (+1/0) at 0.60 eV; (0/−1) at 0.83 eV.", "At a charge of −1, it has 3 Se at 2.69 to 2.74 Å, where As had 3 Se at 2.41 to 2.44 Å, and lies 0.3 Å off the site. At a charge of 0, with one unpaired electron and 65% of the atoms' spin on one Sn and two Se, it has 4 Se at 2.62 to 3.04 Å, where As had 3 Se at 2.41 to 2.44 Å. At a charge of +1, it has 4 Se at 2.53 to 2.73 Å, where As had 3 Se at 2.41 to 2.44 Å, and lies 0.4 Å off the site.", "At a charge of 0 the defect can capture an electron from the conduction-band bottom, which frees 1.18 eV. The atoms then move, by 6.4 amu^½ Å in mass-weighted distance, and give 0.39 eV to phonons, so the emission peaks at 0.79 eV. Of that relaxation, 0.04 eV is the correction for the cell's size, mostly for the ions' polarisation beyond it. The motion and its forces are only those within the cell. By the forces that set off that motion, the phonons' mean energy is 17 meV, and so the Huang–Rhys factor is 23. That makes the band 0.19 eV wide at half its height in the cold, and 0.34 eV at 300 K. The two states' parabolas cross 0.41 eV up, which is the classical barrier to capture without light. Any error in HSE06's gap passes into these energies. Stiff modes rule the phonons' mean energy, so the Huang–Rhys factor is a lower bound. In our tests of an earlier version of this method in GaN, emission peaks were 0.15 to 0.9 eV too low, or 4 to 26% of its gap.", "With the Fermi level less than 0.23 eV below the conduction-band bottom its energy is below zero, so it would form until it had pushed the Fermi level back.", "The charge 0 is stable by only 0.10 eV, which is within this method's error, so it may not be stable at all.", "The chemical potentials rest on energies at 0 K in r²SCAN+rVV10, by our DFT code, of the elements, the host and any competing phases, each relaxed within its symmetry and searched for lower magnetic states in small cells. Those phases were picked from lists of known and predicted crystals by earlier calculations and learned potentials' estimates, so one may have been missed. Unmeasured cells that seem to be only the host with a little of the guest weren't counted."], "on HSE06": ["Our DFT code then relaxed the perfect cell and four of the defect's structures in HSE06, on the same lattice but without dispersion forces. The perfect cell's atoms moved by up to 0.03 Å, which gained 0.11 eV, and the defect's structures were given the same moves beforehand. The valence-band top and the gap of 2.04 eV are HSE06's by our DFT code for the crystal's own cell, whose atoms were relaxed likewise, but on a k-mesh and with its symmetry kept. That widened the gap by 0.04 eV.", "At each structure's end our DFT code searched for a lower electronic state, with the net spin free. The atoms were held in that search, so it can miss a state that is lower only once they have moved. For the states that count it found none more than 0.03 eV lower.", "With r²SCAN+rVV10, VASP also relaxed the states that are stable or nearly so in a larger supercell, of 120 atoms whose images lie 15.7 Å apart, and corrected them likewise. That changed their energies by −0.03 eV at +1, −0.01 eV at 0 and −0.02 eV at −1. In that cell they and the perfect crystal were last relaxed with four k-points in place of one, which by itself changed their energies by up to 0.02 eV, except that a state with a trapped or a widely spread carrier kept one, and takes that change from a state without it. HSE06 wasn't run in that cell, and its energies at those charges are given the same changes. Any other charge takes the change of the nearest one that was repeated without a trapped carrier. Where its own hole is spread and not trapped, that state takes the change of the one without it.", "As the Fermi level rises through the gap, the defect's charge goes from +1 to 0, then −1. (+1/0) lies 0.74 eV above the valence-band top and 1.30 eV below the conduction-band bottom. (0/−1) lies 0.84 eV above the valence-band top and 1.19 eV below the conduction-band bottom.", "Counting from the valence-band top, the study from r²SCAN+rVV10's energies, in HSE06's gap of 2.00 eV on r²SCAN's structure, has (+1/0) at 0.62 eV; (0/−1) at 0.82 eV.", "At a charge of −1, it has 3 Se at 2.68 to 2.73 Å, where As had 3 Se at 2.40 to 2.43 Å, and lies 0.3 Å off the site. At a charge of 0, with one unpaired electron and 65% of the atoms' spin on one Sn and two Se, it has 4 Se at 2.60 to 3.02 Å, where As had 3 Se at 2.40 to 2.43 Å. At a charge of +1, it has 4 Se at 2.53 to 2.69 Å, where As had 3 Se at 2.40 to 2.43 Å, and lies 0.4 Å off the site.", "The defect's own relaxation in HSE06 gained 0.02 eV at +1, 0.01 eV at 0 and 0.01 eV at −1.", "At a charge of 0 the defect can capture an electron from the conduction-band bottom, which frees 1.19 eV. The atoms then move, by 6.5 amu^½ Å in mass-weighted distance, and give 0.41 eV to phonons, so the emission peaks at 0.78 eV. Of that relaxation, 0.04 eV is the correction for the cell's size, mostly for the ions' polarisation beyond it. The motion and its forces are only those within the cell. By the forces that set off that motion, the phonons' mean energy is 17 meV, and so the Huang–Rhys factor is 24. That makes the band 0.20 eV wide at half its height in the cold, and 0.35 eV at 300 K. The two states' parabolas cross 0.37 eV up, which is the classical barrier to capture without light. Any error in HSE06's gap passes into these energies. Stiff modes rule the phonons' mean energy, so the Huang–Rhys factor is a lower bound. This hybrid's light, as it's calculated here, wasn't checked against measurement.", "The charge 0 is stable by only 0.05 eV, which is within this method's error, so it may not be stable at all."], "on DD-RSH-CAM": ["Our DFT code then relaxed the perfect cell and four of the defect's structures in DD-RSH-CAM, on the same lattice but without dispersion forces. The perfect cell's atoms moved by up to 0.03 Å, which gained 0.12 eV, and the defect's structures were given the same moves beforehand. The valence-band top and the gap of 2.16 eV are DD-RSH-CAM's by our DFT code for the crystal's own cell, whose atoms were relaxed likewise, but on a k-mesh and with its symmetry kept. That widened the gap by 0.04 eV. DD-RSH-CAM's share of exact exchange falls from 100% at short range to 11% at long range, which is the inverse of the crystal's electronic permittivity, and is half way between at 0.4 Å.", "At each structure's end our DFT code searched for a lower electronic state, with the net spin free. The atoms were held in that search, so it can miss a state that is lower only once they have moved. For the states that count it found none more than 0.03 eV lower.", "With r²SCAN+rVV10, VASP also relaxed the states that are stable or nearly so in a larger supercell, of 120 atoms whose images lie 15.7 Å apart, and corrected them likewise. That changed their energies by −0.03 eV at +1, −0.01 eV at 0 and −0.02 eV at −1. In that cell they and the perfect crystal were last relaxed with four k-points in place of one, which by itself changed their energies by up to 0.02 eV, except that a state with a trapped or a widely spread carrier kept one, and takes that change from a state without it. DD-RSH-CAM wasn't run in that cell, and its energies at those charges are given the same changes. Any other charge takes the change of the nearest one that was repeated without a trapped carrier. Where its own hole is spread and not trapped, that state takes the change of the one without it.", "Counting from the valence-band top, the study from r²SCAN+rVV10's energies, in HSE06's gap of 2.0 eV, has (+1/0) at 0.62 eV; (0/−1) at 0.82 eV. That puts (+1/0) 1.37 eV and (0/−1) 1.18 eV below HSE06's conduction-band bottom.", "At a charge of −1, it has 3 Se at 2.68 to 2.73 Å, where As had 3 Se at 2.39 to 2.43 Å, and lies 0.3 Å off the site. At a charge of 0, with one unpaired electron and 65% of the atoms' spin on one Sn and two Se, it has 4 Se at 2.61 to 3.02 Å, where As had 3 Se at 2.39 to 2.43 Å. At a charge of +1, it has 4 Se at 2.54 to 2.70 Å, where As had 3 Se at 2.39 to 2.43 Å, and lies 0.4 Å off the site.", "The defect's own relaxation in DD-RSH-CAM gained 0.02 eV at +1, 0.01 eV at 0 and 0.01 eV at −1.", "The atoms then move, by 6.5 amu^½ Å in mass-weighted distance, and give 0.40 eV to phonons, so the emission peaks at 0.84 eV. Of that relaxation, 0.04 eV is the correction for the cell's size, mostly for the ions' polarisation beyond it. The motion and its forces are only those within the cell. By the forces that set off that motion, the phonons' mean energy is 17 meV, and so the Huang–Rhys factor is 24. That makes the band 0.19 eV wide at half its height in the cold, and 0.34 eV at 300 K. The two states' parabolas cross 0.44 eV up, which is the classical barrier to capture without light. Any error in DD-RSH-CAM's gap passes into these energies. Stiff modes rule the phonons' mean energy, so the Huang–Rhys factor is a lower bound. This hybrid's light, as it's calculated here, wasn't checked against measurement.", "The charge 0 is stable by only 0.05 eV, which is within this method's error, so it may not be stable at all."]}, "run_times": ["HSE06 single point, with a search for lower states, in our DFT code, 2 runs (60 atoms): 143 to 222 s each on 8 vCPUs (AMD EPYC, Intel Xeon).", "HSE06 relaxation, with a search for lower states, in our DFT code (60 atoms): 16 s on one H200.", "HSE06 band edges of the host in our DFT code (20 atoms): 18 s on 16 vCPUs (AMD EPYC).", "HSE06 relaxation of the host's own cell in our DFT code (20 atoms): 133 s on 8 vCPUs (Intel Xeon).", "HSE06 band edges of the host in our DFT code (20 atoms): 52 s on 8 vCPUs (AMD EPYC).", "HSE06 relaxation, with a search for lower states, in our DFT code, 4 runs (60 atoms): 355 to 1,049 s each on 8 vCPUs (AMD EPYC, Intel Xeon).", "DD-RSH-CAM single point, with a search for lower states, in our DFT code, 2 runs (60 atoms): 384 to 554 s each on 8 vCPUs (AMD EPYC, Intel Xeon).", "DD-RSH-CAM relaxation, with a search for lower states, in our DFT code, 5 runs (60 atoms): 313 to 1,323 s each on 8 vCPUs (AMD EPYC, Intel Xeon).", "DD-RSH-CAM band edges of the host in our DFT code (20 atoms): 24 s on 16 vCPUs (AMD EPYC).", "DD-RSH-CAM relaxation of the host's own cell in our DFT code (20 atoms): 84 s on 8 vCPUs (AMD EPYC).", "DD-RSH-CAM band edges of the host in our DFT code (20 atoms): 127 s on 8 vCPUs (Intel Xeon).", "HSE06 single point of a reference in our DFT code, 2 runs (2 atoms): 12 to 28 s each on 8 vCPUs (AMD EPYC).", "r²SCAN+rVV10 single point, with a search for lower states, in our DFT code, 4 runs (60 atoms): 67 to 331 s each on 8 vCPUs (AMD EPYC, Intel Xeon).", "r²SCAN+rVV10 single point of a reference in our DFT code, 2 runs (2 atoms): 5 to 7 s each on 8 vCPUs (Intel Xeon).", "G₀W₀ of the host in our DFT code (20 atoms): 68 s on 16 vCPUs (Intel Xeon).", "G₀W₀ of a doped supercell in our DFT code, 2 runs (60 atoms): 95 to 97 s each on 16 vCPUs (Intel Xeon)."]}